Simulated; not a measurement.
{"formula": "ZrRuPdIn", "space_group": "F-43m", "property": "Mössbauer parameters", "of": {"nucleus": "99Ru"}, "method": {"name": "r²SCAN", "program": "dft", "known_error": "In our tests its isomer shifts missed 11 measured ones by 0.06 mm/s on average, of a range of 1.9."}, "notes": ["The parameters are for atoms at rest. Velocities are for the γ ray of 89.4 keV.", "The isomer shift is against Ru metal, from the density at the nucleus by a straight line that is fitted to the measured shifts of 11 sites. Four of those are complex ions, which we calculated in salts of our own choice."], "values": {"sites": {"Ru": {"isomer_shift_mm_per_s": -0.36, "quadrupole_coupling_mm_per_s": 0}}}, "structure": {"cell": {"a": 6.515}, "sites": [["Zr", "4a", 0, 0, 0], ["Ru", "4c", 0.25, 0.25, 0.25], ["Pd", "4d", 0.75, 0.75, 0.75], ["In", "4b", 0.5, 0.5, 0.5]], "relaxed_in": "r²SCAN", "starting_structure": "a calculated one from the Alexandria database"}, "ground_state": {"method": "r²SCAN", "program": "dft", "energy_above_hull_meV_per_atom": 85, "magnetic_order": "none"}, "notes_on_the_results": {"notes": ["By Löwdin's projections, Ru's d orbitals hold 7.57 electrons. These counts move charge from anions to cations, so they compare only between sites with like neighbours, and to about 0.03 electron."]}, "run_times": {"this_property": ["r²SCAN single point with electric field gradients, 2 runs (4 atoms): 12 s (18×18×18 k-mesh) and 55 s (24×24×24 k-mesh) on 4 vCPUs.", "r²SCAN single point (4 atoms, 15×15×15 k-mesh): 23 s on 4 vCPUs (Intel Xeon).", "Together these used 6.0 vCPU-minutes."]}}